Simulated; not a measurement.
{"formula": "C8H10BLiO10", "space_group": "P-1", "property": "orbital make-up of the electronic states", "method": {"name": "r²SCAN+rVV10, with Löwdin's projections of the states", "program": "our DFT code", "known_error": "In our tests on 61 crystals, our DFT code and VASP agreed within 0.05 eV on a centre and 1 point on a share nine times in ten, but another choice of orbitals often changes a share by 10 to 60% of itself, and typically moves a centre by 0.1 eV, or by 0.3 for an early metal's d and 0.7 for a metal's p."}, "notes": ["Our DFT code projects the states on free atoms' orbitals, made orthogonal by Löwdin's method, and our own script averages over energy, so counts and shares are approximate.", "A shell's centre is the mean energy of the middle 80% of its filled states, over all its element's atoms, and its marks are the means around their 10% and 90% points. Its count includes its share of the bonds, so a formally empty shell has one too.", "Energies are from the valence-band top, and states are counted down to −12 eV. A shell may have gaps between its marks, so its centre is a mean and needn't be a level. Weight in a distant band can pull a mark far out, and the centre too.", "The shares of the highest filled and the lowest empty state are means over any states that are degenerate with them. Those within 0.3 eV can differ, since a flatter band nearby can outweigh that state.", "The rest of the states lies in shells that aren't named, such as most elements' outer s, or in no orbital, as between the atoms. Most metals' empty p shells aren't projected on, so their neighbours' counts and shares take in part of that weight.", "The remaining notes are on the crystal's structure and ground state.", "The gap in r²SCAN+rVV10 is typically 20 to 30% too narrow, by our tests."], "caution": "Some of these results are doubtful; see the notes after them.", "values": {"filled_shells": {"H 1s": {"electrons_per_atom": 0.8, "centre_eV": -5.03, "lower_mark_eV": -10.9, "upper_mark_eV": -1.0}, "B 2p": {"electrons_per_atom": 1.1, "centre_eV": -7.99, "lower_mark_eV": -9.5, "upper_mark_eV": -3.5}, "C 2p": {"electrons_per_atom": 2.4, "centre_eV": -5.39, "lower_mark_eV": -9.8, "upper_mark_eV": -2.3}, "O 2p": {"electrons_per_atom": 4.6, "centre_eV": -4.05, "lower_mark_eV": -8.4, "upper_mark_eV": -0.9}}, "shares_within_0.3_eV_of_the_valence_band_top_percent": {"O 2p": 69, "H 1s": 20, "C 2p": 9, "the rest": 2}, "shares_within_0.3_eV_of_the_conduction_band_bottom_percent": {"C 2p": 48, "O 2p": 48, "B 2p": 1, "the rest": 4}, "shares_of_the_highest_filled_state_percent": {"O 2p": 69, "H 1s": 20, "C 2p": 9, "the rest": 2}, "shares_of_the_lowest_empty_state_percent": {"C 2p": 49, "O 2p": 46, "B 2p": 1, "the rest": 4}}, "structure": {"cell": {"a": 8.617, "b": 8.596, "c": 9.04, "alpha": 112.15, "beta": 96.6, "gamma": 107.04}, "sites": [["Li", "2i", 0.0041, 0.0335, 0.3331], ["H", "2i", 0.069, 0.4019, 0.3297], ["H", "2i", 0.0846, 0.6426, 0.847], ["H", "2i", 0.1418, 0.6209, 0.6582], ["H", "2i", 0.1396, 0.3902, 0.9667], ["H", "2i", 0.1674, 0.3924, 0.7739], ["H", "2i", 0.22, 0.1765, 0.0373], ["H", "2i", 0.3198, 0.9247, 0.9579], ["H", "2i", 0.3447, 0.4688, 0.9409], ["H", "2i", 0.3435, 0.9361, 0.7681], ["H", "2i", 0.4198, 0.2428, 0.9948], ["B", "2i", 0.396, 0.7258, 0.3541], ["C", "2i", 0.0626, 0.6679, 0.7376], ["C", "2i", 0.1856, 0.8314, 0.4015], ["C", "2i", 0.2166, 0.3706, 0.8777], ["C", "2i", 0.2348, 0.8467, 0.2493], ["C", "2i", 0.2728, 0.9606, 0.8624], ["C", "2i", 0.2877, 0.1539, 0.9403], ["C", "2i", 0.3579, 0.2865, 0.5386], ["C", "2i", 0.4821, 0.4784, 0.6542], ["O", "2i", 0.0795, 0.8829, 0.4576], ["O", "2i", 0.0987, 0.8552, 0.7882], ["O", "2i", 0.1678, 0.9037, 0.1682], ["O", "2i", 0.2152, 0.192, 0.8134], ["O", "2i", 0.2188, 0.2493, 0.4607], ["O", "2i", 0.2744, 0.7554, 0.4556], ["O", "2i", 0.3581, 0.7856, 0.2256], ["O", "2i", 0.3797, 0.5365, 0.2817], ["O", "2i", 0.4315, 0.172, 0.5408], ["O", "2i", 0.4579, 0.6159, 0.6796]], "relaxed_in": "r²SCAN+rVV10", "starting_structure": "a measured one from the Crystallography Open Database"}, "ground_state": {"method": "r²SCAN+rVV10", "program": "our DFT code", "energy_above_hull_meV_per_atom": 208, "magnetic_order": "none"}, "notes_on_the_results": {"notes": ["What a shell has below the lowest energy that is counted, as in the 2s bands of N, O and F, is left out, so its count can be short. That limit may run through a band here, so the marks and centres of H 1s may depend on it.", "The remaining notes are on the crystal's structure and ground state.", "Its volume ends 6% smaller than in the measured structure from which it began. The calculation leaves out thermal and zero-point expansion."]}, "run_times": {"this_property": ["Our DFT code, r²SCAN+rVV10 single point with density of states (60 atoms, 48 k-points, 392-point k-mesh for the density of states): 2.5 min on 16 vCPUs (AMD EPYC)."]}}